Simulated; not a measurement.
{"formula": "Na(NH3)I", "space_group": "P2_1/m", "property": "orbital make-up of the electronic states", "method": {"name": "r²SCAN+rVV10, with Löwdin's projections of the states", "program": "our DFT code", "known_error": "In our tests on 61 crystals, our DFT code and VASP agreed within 0.05 eV on a centre and 1 point on a share nine times in ten, but another choice of orbitals often changes a share by 10 to 60% of itself, and typically moves a centre by 0.1 eV, or by 0.3 for an early metal's d and 0.7 for a metal's p."}, "notes": ["Our DFT code projects the states on free atoms' orbitals, made orthogonal by Löwdin's method, and our own script averages over energy, so counts and shares are approximate.", "A shell's centre is the mean energy of the middle 80% of its filled states, over all its element's atoms, and its marks are the means around their 10% and 90% points. Its count includes its share of the bonds, so a formally empty shell has one too.", "What a shell has below the lowest energy that is counted, as in the 2s bands of N, O and F, is left out, so its count can be short.", "Energies are from the valence-band top, and states are counted down to −12 eV. A shell may have gaps between its marks, so its centre is a mean and needn't be a level. Weight in a distant band can pull a mark far out, and the centre too.", "The shares of the highest filled and the lowest empty state are means over any states that are degenerate with them. Those within 0.3 eV can differ, since a flatter band nearby can outweigh that state.", "These states are calculated without spin–orbit coupling, which would split I 5p.", "The remaining notes are on the crystal's structure and ground state.", "The gap in r²SCAN+rVV10 is typically 20 to 30% too narrow, by our tests.", "With spin–orbit coupling a gap in r²SCAN+rVV10 is usually too narrow, so it needn't be nearer the real one than the gap without."], "caution": "Some of these results are doubtful; see the notes after them.", "structure": {"cell": {"a": 4.645, "b": 6.076, "c": 7.353, "beta": 102.75}, "sites": [["Na", "2e", 0.222, 0.25, 0.095], ["N", "2e", 0.9739, 0.25, 0.3468], ["H", "2e", 0.1221, 0.25, 0.4717], ["H", "4f", 0.1566, 0.6159, 0.6508], ["I", "2e", 0.6109, 0.25, 0.797]], "relaxed_in": "r²SCAN+rVV10", "starting_structure": "a calculated one, made by putting other elements into a structure from the Materials Project or the Crystallography Open Database and relaxing it with the learned potential PET-OMat"}, "values": {"filled_shells": {"N 2p": {"electrons_per_atom": 4.4, "centre_eV": -4.53, "lower_mark_eV": -6.4, "upper_mark_eV": -1.3}, "H 1s": {"electrons_per_atom": 0.5, "centre_eV": -6.23, "lower_mark_eV": -6.5, "upper_mark_eV": -5.4}, "I 5p": {"electrons_per_atom": 5.7, "centre_eV": -0.81, "lower_mark_eV": -1.6, "upper_mark_eV": -0.3}}, "shares_within_0.3_eV_of_the_valence_band_top_percent": {"I 5p": 92, "N 2p": 6, "the rest": 1}, "shares_within_0.3_eV_of_the_conduction_band_bottom_percent": {"H 1s": 17, "I 5p": 3, "N 2p": 1, "the rest": 80}, "shares_of_the_highest_filled_state_percent": {"I 5p": 90, "N 2p": 9, "the rest": 1}, "shares_of_the_lowest_empty_state_percent": {"H 1s": 16, "I 5p": 1, "the rest": 83}}, "ground_state": {"method": "r²SCAN+rVV10", "program": "our DFT code", "energy_above_hull_meV_per_atom": 7, "magnetic_order": "none"}, "notes_on_the_results": {"notes": ["The rest of the states lies in shells that aren't named, such as most elements' outer s, or in no orbital, as between the atoms. At the conduction-band bottom it is so large that the named shells are a poor description. Most metals' empty p shells aren't projected on, so their neighbours' counts and shares take in part of that weight."]}, "run_times": {"this_property": ["Our DFT code, r²SCAN+rVV10 single point with density of states (12 atoms, 96 k-points, 864-point k-mesh for the density of states): 29 s on 16 vCPUs (Intel Xeon)."]}}